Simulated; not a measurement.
{"formula": "TaRh3", "space_group": "Pm-3m", "property": "orbital make-up of the electronic states", "method": {"name": "r²SCAN, with Löwdin's projections of the states", "program": "our DFT code", "known_error": "In our tests on 61 crystals, our DFT code and VASP agreed within 0.05 eV on a centre and 1 point on a share nine times in ten, but another choice of orbitals often changes a share by 10 to 60% of itself, and typically moves a centre by 0.1 eV, or by 0.3 for an early metal's d and 0.7 for a metal's p."}, "notes": ["Our DFT code projects the states on free atoms' orbitals, made orthogonal by Löwdin's method, and our own script averages over energy, so counts and shares are approximate.", "A shell's centre is the mean energy of the middle 80% of its filled states, over all its element's atoms, and its marks are the means around their 10% and 90% points. Its count includes its share of the bonds, so a formally empty shell has one too.", "Energies are from the Fermi level, and states are counted down to −12 eV, or −17 for Ta 5d. A shell may have gaps between its marks, so its centre is a mean and needn't be a level. Weight in a distant band can pull a mark far out, and the centre too.", "Densities of states are of both spins, and are converged to about 5%, except beside narrow peaks and in dips. Those at the Fermi level are averaged over about 0.1 eV, so beside a steep edge they take in its tail.", "The rest of the states lies in shells that aren't named, such as most elements' outer s, or in no orbital, as between the atoms. Most metals' empty p shells aren't projected on, so their neighbours' counts and shares take in part of that weight.", "These states are calculated without spin–orbit coupling, which would split Ta 5d."], "values": {"filled_shells": {"Ta 5d": {"electrons_per_atom": 3.7, "centre_eV": -3.35, "lower_mark_eV": -5.5, "upper_mark_eV": -0.9}, "Rh 4d": {"electrons_per_atom": 8.2, "centre_eV": -3.08, "lower_mark_eV": -5.3, "upper_mark_eV": -1.0}}, "states_at_the_fermi_level_per_eV_per_atom": 0.47, "mean_states_per_eV_per_atom_in_ranges_from_the_fermi_level": {"−1.5 to 0 eV": 0.98, "−0.3 to 0 eV": 0.5, "0 to 0.3 eV": 0.51, "0 to 1.5 eV": 0.41}, "shares_at_the_fermi_level_percent": {"Rh 4d": 79, "Ta 5d": 10, "the rest": 11}, "states_at_the_fermi_level_per_eV_per_atom_of_its_element": {"Ta 5d": 0.18, "Rh 4d": 0.49}}, "structure": {"cell": {"a": 3.864}, "sites": [["Ta", "1a", 0, 0, 0], ["Rh", "3c", 0, 0.5, 0.5]], "relaxed_in": "r²SCAN", "starting_structure": "a measured one from the Crystallography Open Database"}, "ground_state": {"method": "r²SCAN", "program": "our DFT code", "energy_above_hull_meV_per_atom": 0, "magnetic_order": "none"}, "notes_on_the_results": {"notes": ["Within 1.5 eV of the Fermi level the density of states, per eV and atom and averaged over about 0.1 eV, is highest (1.64) at the lower end of that range. Within 1.5 eV of the Fermi level it is lowest (0.12) at +1.10 eV."]}, "run_times": {"this_property": ["Our DFT code, r²SCAN single point with density of states (4 atoms, 9×9×9 k-mesh, 17×17×17 k-mesh for the density of states): 10 s on 4 vCPUs (Intel Xeon)."]}}